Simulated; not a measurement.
{"formula": "Nb2NiRuSn2", "space_group": "I-42d", "property": "doping limits", "method": {"name": "r²SCAN supercells of the charged native defects, at one k-point, corrected for their size, and set against HSE06's band edges", "program": "VASP 6.6.1, with our DFT code for the band edges and the permittivity, and pydefect 0.10.1 for the correction", "known_error": "Where two crystals' limits differed by 0.75 eV or more, the one with the lower value had reached the higher measured carrier density in 26 of 26 p-type pairs, mostly against three oxides, and 36 of 47 n-type ones, and in wide gaps the limits can be too hopeful by 0.7 eV or more."}, "notes": ["A limit is the Fermi level at which the first of these native defects costs nothing, and says nothing of whether a dopant dissolves or is shallow.", "The remaining notes are on the crystal's structure and ground state.", "In an intermetallic compound, boride, carbide or silicide of a transition metal, the gap in r²SCAN can be too wide as well as too narrow."], "values": {"host_band_gap_eV": 0.57, "p_type_limit_above_valence_band_eV": 0.39, "n_type_limit_below_conduction_band_eV": -0.36, "growth_for_these_limits": "the best for each doping"}, "structure": {"cell": {"a": 6.085, "c": 12.134}, "sites": [["Nb", "8d", 0.2532, 0.25, 0.125], ["Ni", "4a", 0, 0, 0], ["Ru", "4b", 0, 0, 0.5], ["Sn", "8d", 0.7626, 0.25, 0.125]], "relaxed_in": "r²SCAN", "starting_structure": "a calculated one from the Open Quantum Materials Database"}, "ground_state": {"method": "r²SCAN", "program": "our DFT code", "energy_above_hull_meV_per_atom": 0, "magnetic_order": "none"}, "notes_on_the_results": {"notes": ["The limits are from vacancies of Nb, Ni, Ru and Sn; interstitial Nb, Ni, Ru and Sn; the antisites Nb on Ni, Nb on Ru, Nb on Sn, Ni on Nb, Ni on Ru, Ni on Sn, Ru on Nb, Ru on Ni, Ru on Sn, Sn on Nb, Sn on Ni and Sn on Ru. Net charges are in brackets, with any spin. The elements' usual charges are no guide here, so each is taken with its electrons paired at growing charges of both signs, up to one that is too great for it, and beyond 4 only as far as its ions' full charges lead. Unpaired electrons are tried where one of those states has a level for them. A listed state needn't be the defect's stable one anywhere in the gap, and at a high charge may include carriers that the host traps beside it. High spins are tried on an added Ni atom, but seldom on those around a defect. A defect that rebuilds its bonds in a way that wasn't calculated may cost less, which would make a limit too hopeful. The supercell has 60 atoms, and its images lie 11.4 Å apart. There, at one mean-value k-point, away from Γ, VASP relaxed 270 defect structures with PBEsol, and then, with r²SCAN, each defect's best at each charge that it held. A relaxation stops, often at its first step in the second functional, once it is predicted to gain under 4 meV more in the first or 8 meV in the second, and that gain is counted. One that runs out of steps may have up to 50 meV left. The size correction (after Kumagai and Oba) uses a static permittivity of 35 to 36 by axis.", "Aligned by the mean electrostatic potential, HSE06's valence-band top lies 0.32 eV below r²SCAN's, and its conduction-band bottom 0.10 eV below r²SCAN's, whose gap is 0.34 eV with the supercell's settings. These values leave out spin–orbit coupling, which hardly changes the ground state's gap. The chemical potentials are bounded by the crystal's competing phases, calculated in our DFT code with r²SCAN at 0 K. Any lower form of its own formula is ignored.", "p-type limit: 0.39 eV, counted from the valence-band top into the gap. With the Fermi level there, Ni on Ru (2+) costs nothing. This is in the growth that favours p-type doping most, with chemical potentials, counted from the elements at 0 K, of −0.33 eV for Nb, −0.74 eV for Ni, −0.67 eV for Ru and 0.00 eV for Sn, in equilibrium with elemental Sn, solid Nb₆Sn₅ from the Materials Project and solid Nb₂Ru₃Sn₂ from OQMD. The limit depends on how stable solid Nb₂Ru₃Sn₂ really is, for which only a predicted structure was used.", "In that growth, with the Fermi level at the valence-band top, the formation energies, in the order in which the donors would pin it, are −0.78 eV for Ni on Ru (2+), 0.19 eV for interstitial Ru (2+), 0.39 eV for interstitial Nb (4+, spin 1/2), 0.35 eV for interstitial Ni (2+, spin 1), 0.58 eV for interstitial Nb (3+, spin 1), 1.10 eV for interstitial Nb (5+), 1.29 eV for Sn on Ni (4+), 1.31 eV for interstitial Sn (4+), 1.75 eV for Sn on Ru (5+, spin 1/2), 0.76 eV for interstitial Nb (2+, spin 1/2), 1.37 eV for Ru on Nb (3+), 1.51 eV for Sn on Ni (3+, spin 1/2), 2.02 eV for Sn on Ru (4+, spin 1), 1.08 eV for the Ru vacancy (2+), 0.57 eV for interstitial Ni (+, spin 1/2), 1.56 eV for Ru on Nb (2+, spin 1/2), 3.50 eV for Ru on Sn (4+), 2.66 eV for Nb on Sn (3+), 1.86 eV for Sn on Ni (2+), 3.03 eV for Ni on Nb (3+), 4.08 eV for Ni on Sn (4+), 3.13 eV for Ru on Sn (3+, spin 1/2), 1.15 eV for interstitial Nb (+, spin 1), 2.40 eV for Nb on Sn (2+, spin 1/2), 3.60 eV for Ni on Sn (3+, spin 1/2), 3.69 eV for Nb on Ru (3+), 2.76 eV for Ni on Nb (2+, spin 1/2), 2.91 eV for Ru on Sn (2+), 3.03 eV for Nb on Ru (2+, spin 1/2), 4.58 eV for Nb on Ni (3+, spin 1), 1.66 eV for Sn on Nb (+), 3.32 eV for Ni on Sn (2+), 1.85 eV for Ru on Nb (+), 4.16 eV for the Sn vacancy (2+), 4.25 eV for Nb on Ni (2+, spin 1/2), 2.27 eV for Nb on Sn (+), 2.64 eV for Ni on Nb (+), 3.16 eV for Nb on Ru (+), 3.18 eV for Ru on Sn (+, spin 1/2), 3.46 eV for Ni on Sn (+, spin 1/2), 3.52 eV for the Nb vacancy (+), 3.62 eV for Nb on Ni (+) and 4.42 eV for the Sn vacancy (+, spin 1/2). Where a defect costs more at a greater charge, by these energies it never takes that charge with the Fermi level in the gap. Ni on Ru (2+) has 4 Sn at 2.62 Å and 4 Nb at 2.63 Å, where Ru had 4 Nb at 2.62 Å and 4 Sn at 2.68 Å.", "n-type limit: −0.36 eV, counted from the conduction-band bottom into the gap, and so inside the band. Only with the Fermi level there would Ru on Ni (2−) cost nothing. This is in the growth that favours n-type doping most, with chemical potentials, counted from the elements at 0 K, of −0.18 eV for Nb, −0.32 eV for Ni, −0.67 eV for Ru and −0.37 eV for Sn, in equilibrium with solid Nb₃Sn from the Materials Project, solid Nb₄Ni₅Sn₅ from OQMD and solid NbNi₃ from the Materials Project. The limit depends on how stable solid Nb₄Ni₅Sn₅ really is, for which only a predicted structure was used.", "In that growth, with the Fermi level at the conduction-band bottom, the formation energies, in the order in which the acceptors would pin it, are 0.72 eV for Ru on Ni (2−), 3.46 eV for the Nb vacancy (5−), 3.18 eV for the Nb vacancy (4−, spin 1/2), 3.74 eV for Ni on Sn (4−), 2.93 eV for Ni on Nb (3−, spin 1), 2.94 eV for the Nb vacancy (3−), 3.22 eV for Ni on Sn (3−, spin 1/2), 4.57 eV for Nb on Ni (4−, spin 1/2), 3.51 eV for Nb on Ru (3−), 4.87 eV for the Sn vacancy (4−), 1.31 eV for Sn on Nb (−), 2.74 eV for Ni on Nb (2−, spin 3/2), 4.32 eV for Nb on Ni (3−), 2.92 eV for the Nb vacancy (2−, spin 1/2), 3.00 eV for Ni on Sn (2−, spin 1), 4.57 eV for the Sn vacancy (3−, spin 1/2), 3.41 eV for Nb on Ru (2−, spin 1/2), 4.25 eV for Nb on Ni (2−, spin 1/2), 4.40 eV for the Sn vacancy (2−, spin 1), 2.36 eV for Nb on Sn (−), 2.61 eV for Ni on Nb (−, spin 1), 2.85 eV for Ni on Sn (−, spin 3/2), 3.00 eV for the Nb vacancy (−), 3.39 eV for Nb on Ru (−, spin 1), 4.19 eV for Nb on Ni (−) and 4.37 eV for the Sn vacancy (−, spin 1/2). Where a defect costs more at a greater charge, by these energies it never takes that charge with the Fermi level in the gap. Ru on Ni (2−) has 4 Nb at 2.63 Å and 4 Sn at 2.65 Å, where Ni had 4 Sn at 2.59 Å and 4 Nb at 2.64 Å.", "The Nb vacancy (3+), the Nb vacancy (2+), the Ni vacancy (2+), the Ni vacancy (+), the Ru vacancy (4+), the Ru vacancy (3+), the Sn vacancy (4+), the Sn vacancy (3+), interstitial Ni (4+), interstitial Ni (3+), interstitial Ru (4+), interstitial Ru (3+), Nb on Sn (5+), Nb on Sn (4+), Ni on Ru (4+), Ni on Ru (3+), Ni on Sn (6+), Ni on Sn (5+), Ru on Ni (2+), Ru on Ni (+), Ru on Sn (6+), Ru on Sn (5+), Sn on Nb (3+) and Sn on Nb (2+) are left out, since each doesn't hold that charge here, and takes electrons from the valence band or from distant atoms. Interstitial Sn (2+), Sn on Ru (2+), the Ni vacancy (2−), the Ni vacancy (−), the Ru vacancy (2−), the Ru vacancy (−), interstitial Nb (−), interstitial Ni (2−), interstitial Ni (−), interstitial Ru (2−), interstitial Ru (−), interstitial Sn (2−), interstitial Sn (−), Nb on Sn (3−), Nb on Sn (2−), Ni on Nb (4−), Ni on Ru (2−), Ni on Ru (−), Ru on Nb (−), Ru on Ni (4−), Ru on Ni (3−), Ru on Sn (2−), Ru on Sn (−), Sn on Nb (3−), Sn on Nb (2−), Sn on Ni (2−), Sn on Ni (−), Sn on Ru (2−) and Sn on Ru (−) are left out, since each doesn't hold that charge here, and gives electrons to the conduction band or to distant atoms. Whether a defect holds a charge was tested only in PBEsol or r²SCAN, so a state that is left out might be held with the Fermi level between r²SCAN's band edge and HSE06's. A hole or an electron in a wide orbital that is made of a band's own states is taken to move with that band's edge from r²SCAN to HSE06. The formation energies above include that change, which is 0.64 eV for the Nb vacancy (+), −0.29 eV for interstitial Nb (+, spin 1), 0.64 eV for interstitial Nb (5+), −0.19 eV for interstitial Nb (2+, spin 1/2), 0.64 eV for Nb on Ni (3+, spin 1), 0.32 eV for Nb on Ni (2+, spin 1/2), 0.64 eV for Nb on Ru (3+), 0.64 eV for Nb on Sn (3+), 0.32 eV for Nb on Sn (2+, spin 1/2), 0.64 eV for Ni on Nb (3+), 0.32 eV for Ni on Nb (2+, spin 1/2), 0.64 eV for Ni on Sn (4+), 0.32 eV for Ni on Sn (3+, spin 1/2), −0.19 eV for Ru on Nb (+), 0.64 eV for Ru on Sn (4+), 0.32 eV for Ru on Sn (3+, spin 1/2), 0.64 eV for Sn on Nb (+), −0.19 eV for Sn on Ni (2+), −0.10 eV for Sn on Ni (3+, spin 1/2), −0.19 eV for the Sn vacancy (2−, spin 1), −0.38 eV for the Sn vacancy (4−), −0.10 eV for the Sn vacancy (−, spin 1/2), −0.29 eV for the Sn vacancy (3−, spin 1/2), −0.19 eV for Nb on Ni (3−), −0.10 eV for Nb on Ni (2−, spin 1/2), −0.29 eV for Nb on Ni (4−, spin 1/2), −0.10 eV for Nb on Ru (−, spin 1), −0.19 eV for Nb on Ru (3−), −0.10 eV for Nb on Ru (2−, spin 1/2) and −0.19 eV for Nb on Sn (−)."]}, "run_times": {"this_property": ["Our DFT code, r²SCAN single point (12 atoms, 75 k-points): 10 s on 4 vCPUs (AMD EPYC).", "Our DFT code, HSE06 single point with band energies (12 atoms, 75 k-points, bands at 5 k-points): 2.4 min on 16 vCPUs (AMD EPYC).", "Our DFT code, r²SCAN single point with band energies (12 atoms, 75 k-points, bands at 4 k-points): 8 s on 4 vCPUs (AMD EPYC).", "Our DFT code, r²SCAN DFPT Γ-point phonons, permittivity and Born charges with their ground state (12 atoms, 200 k-points, further k-points of its own for the field's response): 2.6 min on 16 vCPUs (AMD EPYC).", "pydefect, finite-size charge corrections, 370 runs: 1 to 4 s each on 4 vCPUs, summing to 15 min.", "Its runs, timed or not, include those on the perfect crystal, and any on an element, but not those behind its hull of competing phases."]}}